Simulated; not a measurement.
{"formula": "Ge3O4", "space_group": "P4_2/mbc", "property": "band gap under pressure", "method": {"name": "r²SCAN, from cells of slightly less and more volume with the shape and atoms relaxed, at 0 K", "program": "dft", "known_error": "In our tests of r²SCAN on nine mostly stiff crystals without moments, the gap's dE/d ln V was on average 1.0 eV from the measured one and its dE/dP 7 meV per GPa, though a soft crystal's error per GPa can be many times that."}, "notes": ["The remaining notes are on the crystal's structure and ground state.", "The gap in r²SCAN is typically 20 to 30% too narrow, by our tests."], "caution": "The crystal's structure or ground state is in some doubt; see the notes after the results.", "values": {"gap_slope_with_pressure_meV_per_GPa": 27.2, "gap_slope_with_log_volume_eV": -2.34, "least_direct_gap_slope_with_log_volume_eV": -2.86, "hydrostatic_bulk_modulus_GPa": 86.1}, "structure": {"cell": {"a": 8.042, "c": 5.641}, "sites": [["Ge", "4d", 0, 0.5, 0.25], ["Ge", "8h", 0.1479, 0.1674, 0], ["O", "8g", 0.3318, 0.8318, 0.25], ["O", "8h", 0.1023, 0.6203, 0]], "relaxed_in": "r²SCAN", "starting_structure": "a guess, made by putting other elements into another crystal's structure, and relaxing or resizing it with learned potentials"}, "ground_state": {"method": "r²SCAN", "program": "dft", "energy_above_hull_meV_per_atom": 100, "band_gap_eV": 2.52, "magnetic_order": "none"}, "notes_on_the_results": {"notes": ["With 2% less and more volume (steps of 0.02 in ln V), and the shape and atoms relaxed, the pressure changes by +1.82 and −1.63 GPa, which is a bulk modulus of 86.1 GPa. Each 1% of volume changes a by 0.40% and c by 0.20%.", "The r²SCAN gap changes by +48 meV when squeezed and by −46 meV when stretched, so dE/d ln V is −2.34 eV and dE/dP is 27.2 meV per GPa.", "The least direct gap changes by +58 meV when squeezed and by −56 meV when stretched, so its dE/d ln V is −2.86 eV and its dE/dP is 33.3 meV per GPa.", "The remaining notes are on the crystal's structure and ground state.", "Learned potentials relaxed some other structures of this formula and put them higher, and DFT didn't calculate them, so one may still be lower."]}, "run_times": {"this_property": ["r²SCAN relaxation in a fixed cell, 5 runs (28 atoms, 175 k-points): from 13 s (1 step) to 23 s (5 steps) on 16 vCPUs (AMD EPYC), summing to 90 s.", "r²SCAN single point with band energies, 3 runs (28 atoms, 24 k-points, bands at 22 k-points): 8 to 9 s each on 16 vCPUs (AMD EPYC), summing to 25 s.", "Together these used 31 vCPU-minutes."]}}